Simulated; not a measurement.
{"formula": "C12H19N3O3", "space_group": "P2_1", "property": "spin–orbit splittings at the band edges", "method": {"name": "r²SCAN with spin–orbit coupling", "program": "dft", "known_error": "In our tests on 11 semiconductors with no atom heavier than tellurium, r²SCAN's split-off energies were typically 5% under the measured ones (in Carrier and Wei, arXiv:cond-mat/0403409), while its gaps are usually too narrow, and its spin splittings have had only one test against measurement (Sakano et al., arXiv:1205.3005)."}, "notes": ["The bands, and so the gap, were made self-consistent with spin–orbit coupling, with no atom moved.", "Coordinates of k are in the reciprocal axes of the conventional cell.", "The remaining notes are on the crystal's structure and ground state.", "In a crystal of molecules, the gap in r²SCAN+rVV10 was typically 35 to 45% narrower than by G₀W₀ in our tests."], "structure": {"cell": {"a": 7.967, "b": 6.325, "c": 12.691, "beta": 92.02}, "sites": [["C", "2a", 0.013, 0, 0.3544], ["C", "2a", 0.1208, 0.8053, 0.3749], ["C", "2a", 0.1393, 0.4712, 0.0834], ["C", "2a", 0.1857, 0.2632, 0.1057], ["C", "2a", 0.1931, 0.5681, 0.9924], ["C", "2a", 0.2229, 0.6509, 0.7486], ["C", "2a", 0.2837, 0.8299, 0.3162], ["C", "2a", 0.2826, 0.1523, 0.0355], ["C", "2a", 0.2932, 0.4595, 0.9223], ["C", "2a", 0.3154, 0.7693, 0.6621], ["C", "2a", 0.3357, 0.2494, 0.944], ["C", "2a", 0.3584, 0.5692, 0.827], ["H", "2a", 0.0479, 0.063, 0.6085], ["H", "2a", 0.0616, 0.5573, 0.1373], ["H", "2a", 0.1159, 0.4947, 0.3297], ["H", "2a", 0.1512, 0.8036, 0.4599], ["H", "2a", 0.1382, 0.3267, 0.7397], ["H", "2a", 0.143, 0.767, 0.7866], ["H", "2a", 0.1452, 0.1877, 0.1772], ["H", "2a", 0.1566, 0.7301, 0.9756], ["H", "2a", 0.2427, 0.2182, 0.4713], ["H", "2a", 0.2573, 0.8331, 0.2311], ["H", "2a", 0.3191, -0.0098, 0.0521], ["H", "2a", 0.3497, 0.9746, 0.3392], ["H", "2a", 0.3388, 0.4011, 0.551], ["H", "2a", 0.3665, 0.6955, 0.3334], ["H", "2a", 0.3536, 0.1369, 0.5804], ["H", "2a", 0.4115, 0.162, 0.8894], ["H", "2a", 0.4347, 0.7054, 0.8515], ["H", "2a", 0.4402, 0.4613, 0.7851], ["H", "2a", 0.4567, 0.2368, 0.4776], ["O", "2a", 0.0525, 0.1737, 0.3939], ["O", "2a", 0.35, 0.9587, 0.6805], ["O", "2a", 0.3587, 0.6655, 0.5822], ["N", "2a", 0.0341, 0.6155, 0.3381], ["N", "2a", 0.1213, 0.4751, 0.7102], ["N", "2a", 0.3472, 0.2492, 0.5198]], "relaxed_in": "r²SCAN+rVV10", "starting_structure": "a measured one from the Crystallography Open Database"}, "values": {"r²SCAN_gap_without_the_coupling_eV": 4.45, "r²SCAN_gap_with_the_coupling_eV": 4.45, "valence_top_at": "near k = (0, 0.42, 0.5)", "conduction_bottom_at": "near k = (0, 0.19, 0.31)", "valence_spin_splitting_meV": 0, "conduction_spin_splitting_meV": 0}, "ground_state": {"method": "r²SCAN+rVV10", "program": "dft", "energy_above_hull_meV_per_atom": 110, "magnetic_order": "none"}, "notes_on_the_results": {"notes": ["Without the coupling, neither edge is a threefold level that lies clear of the other bands, so no split-off energy is given.", "Spins at the valence edge: the band's two branches lie within 1 meV of each other. The edge lies 0.083 Å⁻¹ from the zone-boundary point k = (0, 0.5, 0.5), where time reversal makes them meet, and 7.0 meV higher than the band there. That is more than the splitting, so the edge has been moved by something else, and no linear coefficient describes it.", "Spins at the conduction edge: the band's two branches lie within 1 meV of each other. The edge is a valley away from the k-points at which time reversal makes them meet, so it has no linear coefficient."]}, "run_times": {"this_property": ["r²SCAN single point, 2 runs (74 atoms): 5 s (18 k-points) and 17 s (72 k-points) on 16 vCPUs (AMD EPYC).", "r²SCAN single point with band energies, 3 runs (74 atoms, 18 k-points): from 18 s (bands at 46 k-points) to 57 s (bands at 41 k-points) on 16 vCPUs, summing to 1.7 min.", "r²SCAN+SOC single point with band energies (74 atoms, 18 k-points, with a search for the band edges over many further k-points): 3.9 min on 16 vCPUs (Intel Xeon).", "Together these used 95 vCPU-minutes."]}}